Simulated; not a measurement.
{"material": "amorphous SiO₂/largely crystalline HfO₂ with an oxide layer of 50% Nb and 50% Tm, at 10.9×10¹⁴ cations/cm²", "family": "thinner and thicker dipole layers between amorphous silica and largely crystalline hafnia", "design": {"dopant": "Nb", "codopant": "Tm", "share": 50, "cations": 12}, "added_cations_1e14_per_cm2": {"Nb": 5.44, "Tm": 5.44}, "method": "Learned potentials made this structure. NEP89 quenched the two films, and PET-MAD relaxed them, and then, with every mass set to 25 u, melted the middle of the stack at 5000 K, held it at 3200 K for 4.5 ps, cooled it to 1400 K in 9 ps and then to 100 K, and relaxed it. r²SCAN in our DFT code at 500 eV (PAW, Γ point, dipole correction) then relaxed it for up to 12 steps, towards 0.12 eV/Å. Atoms tagged 0 stayed where the potentials put them, and those tagged 2 moved as one body. The undoped stacks' and crystalline oxides' values were calculated beforehand in our DFT code, with the same PAW files. A threshold shift is the vacuum step of a blank, which is the same stack with a layer of HfO₂, less this stack's. The learned potential is poor for open 4f shells, so it melted Lu in place of Tm, and only the DFT relaxation tells the two apart. There Tm is trivalent, with its 4f electrons held in the core, so their levels are left out of the gap. The blank's layer has as many cations as this one. What HSE06 adds to the blank is taken from a blank with eight. No cell was tested for whether bonds still join the silica to the hafnia.", "check_against_measurements": "At this dose the method failed its check. With La, Al and Y, mean shifts from the blank were 0.37 V off, where predicting no shift gives 0.29, though the three came out in the measured order. From the stack with no layer, which wasn't the check's zero, they were 0.20 V off. The measured values were interpolated or scaled from other doses, and the other elements and quantities are unchecked at this one. No measured shift was compared for Nb. No measured shift was compared for Tm.", "limits": "There is no silicon channel, gate metal or fixed charge, and the layer was put at the interface by hand. The potentials have no explicit long-range electrostatics. PET-MAD's energies favour large dipoles more than r²SCAN's do, so it probably exaggerates differences between layers. The slab's free faces can set its gap. The melt's height is fixed by an assumed volume for each oxide, which the added thickness mostly repeats.", "note": "This is one small glass. Its step scatters from glass to glass by 0.6 to 1.2 V, depending on the layer, so only the mean of many is a prediction. A state's shares are as our DFT code divides it among the atoms, and another division would give other shares.", "caution": "Some of these results are doubtful; see the notes after them.", "zero_of_the_shifts": "The blank only adds HfO₂ to HfO₂, which should shift nothing, yet its vacuum step lies 0.41 ± 0.05 V from that of the stack with no layer, for an unknown cause. So the zero of these shifts is unsure by about that much, and those from the blank were mostly more negative than the measured ones. This layer's mean shift is negative from the blank and positive from the stack with no layer, so the calculation doesn't show which way it moves a threshold.", "threshold_shift_of_all_cells_V": {"mean": -0.107, "standard_error": 0.078, "cells": 128, "mean_from_the_stack_with_no_layer": 0.303}, "r2SCAN": {"vacuum_step_hafnia_less_silica_eV": -1.159, "slab_gap_eV": 3.342, "highest_filled_state_shares": {"O": 0.95, "Si": 0.0, "Hf": 0.05, "Nb": 0.0, "Tm": 0.0}, "lowest_empty_state_shares": {"O": 0.3, "Si": 0.02, "Hf": 0.0, "Nb": 0.68, "Tm": 0.0}, "threshold_shift_V": 0.458, "largest_force_left_eV_per_angstrom": 0.069, "dopants": {"Nb": {"effective_coordination_number": 4.85, "oxygen_bond_angstrom": 1.936, "share_of_its_oxygens_on_Si": 0.38, "share_of_its_oxygens_on_Hf": 0.19}, "Tm": {"effective_coordination_number": 5.5, "oxygen_bond_angstrom": 2.232, "share_of_its_oxygens_on_Si": 0.3, "share_of_its_oxygens_on_Hf": 0.39}}, "Si_O_Si_bridges": 41, "oxygens_on_one_Si": 14, "O_O_bonds": 0}, "structure_from_the_learned_potentials": {"cell_angstrom": [10.5, 10.5, 31.0], "elements": "O O O O O O Si Si O Si Si O Si Si O O O Si O O O O O Si O Si O O O O O O Si O O Si Si Si O Si O O O O Si O O O Si O O Si Si Si O Si O O O Si O Si O O O Si O O O Si O O O Hf O Hf O O Hf O O O O O Hf Hf O O O O O O Hf O Hf O O O O Hf O O O O O O Hf Hf Hf Hf O O Hf O O O Hf Hf O O O Hf O O O Hf Hf Hf O Hf O O O Hf Hf O O Hf O O O O O Hf O Nb O O Tm O O O O Tm O O O O O O O Nb O O Tm O Nb O O O O Tm Nb Tm O O O Nb Tm Nb", "tags": "010010110101110000001111100001100101110110010101000011100010001111111111211221122212122212112112111122211112121122222122212122222121121112112111111111111111111111111111111111111111", "positions_angstrom": [[6.141, 8.973, 7.446], [0.088, 2.501, 11.647], [9.391, 1.949, 9.206], [10.166, 5.298, 6.4], [1.075, 7.633, 9.919], [6.963, 2.756, 8.559], [8.333, 3.193, 9.35], [4.774, 7.04, 14.66], [1.742, 6.793, 5.628], [4.543, 8.958, 10.691], [8.683, 5.002, 7.006], [8.528, 0.105, 11.198], [9.127, 2.844, 12.238], [5.071, 1.184, 15.172], [5.403, 3.307, 6.601], [3.148, 7.397, 7.805], [1.824, 9.548, 8.129], [3.17, 6.574, 6.4], [3.683, 3.306, 8.579], [4.172, 9.455, 9.196], [7.528, 8.092, 11.58], [8.894, 1.64, 13.343], [7.911, 6.301, 13.249], [2.994, 3.87, 9.998], [4.78, 7.367, 10.37], [0.199, 6.823, 6.15], [8.494, 9.266, 6.722], [4.538, 7.1, 5.672], [6.724, 8.22, 5.151], [2.554, 2.638, 10.961], [4.135, 3.617, 13.071], [7.877, 6.436, 6.785], [0.592, 8.653, 8.716], [1.72, 4.951, 9.875], [10.077, 9.801, 9.2], [9.013, 0.401, 9.665], [8.49, 5.188, 14.21], [7.312, 9.669, 11.805], [7.638, 0.006, 8.96], [6.813, 6.787, 12.231], [1.807, 3.324, 16.165], [3.407, 5.007, 6.652], [8.854, 4.558, 8.58], [10.445, 6.126, 11.758], [5.357, 8.448, 6.089], [9.1, 4.082, 13.221], [4.016, 9.436, 6.431], [4.145, 0.428, 14.069], [8.147, 7.855, 5.94], [7.968, 3.675, 6.321], [6.979, 1.038, 6.613], [7.304, 10.127, 7.434], [1.584, 2.125, 12.166], [5.212, 5.827, 10.075], [5.642, 7.312, 16.003], [4.506, 4.257, 7.567], [0.11, 7.644, 7.552], [5.345, 5.358, 8.481], [3.578, 8.146, 14.541], [3.329, 9.028, 7.88], [9.567, 7.525, 5.172], [6.842, 2.643, 6.949], [8.147, 3.205, 10.978], [8.603, 8.136, 20.012], [5.821, 9.869, 11.182], [7.903, 0.744, 14.284], [4.15, 4.774, 10.668], [6.563, 1.568, 14.655], [6.546, 5.733, 11.008], [1.273, 6.255, 10.763], [3.462, 9.146, 11.9], [1.704, 0.558, 12.575], [10.432, 3.596, 25.847], [1.674, 1.391, 21.716], [10.394, 7.833, 21.909], [10.43, 10.287, 24.322], [5.181, 9.168, 24.034], [7.028, 5.307, 21.999], [5.307, 6.718, 21.658], [5.18, 6.446, 23.835], [5.181, 3.917, 24.025], [6.928, 3.597, 25.844], [5.142, 5.322, 20.195], [8.68, 9.172, 24.029], [5.078, 1.497, 21.796], [6.93, 5.035, 24.315], [10.433, 6.403, 25.787], [10.428, 1.153, 25.799], [5.038, 2.785, 20.163], [1.679, 9.167, 24.03], [10.368, 5.288, 22.154], [5.421, 8.173, 19.943], [1.68, 7.694, 25.419], [3.383, 0.049, 22.178], [3.455, 9.23, 20.347], [8.681, 3.922, 24.033], [6.925, 0.112, 22.151], [3.476, 5.341, 22.202], [3.364, 3.952, 18.364], [6.938, 9.479, 20.493], [5.188, 1.196, 23.838], [8.68, 6.449, 23.832], [3.427, 8.843, 25.849], [6.881, 2.588, 21.759], [5.037, 0.206, 20.251], [8.822, 0.198, 20.173], [3.431, 4.146, 20.523], [1.68, 2.448, 25.424], [8.687, 6.699, 21.719], [5.18, 7.696, 25.422], [7.087, 6.016, 18.157], [10.474, 2.615, 21.856], [10.432, 5.033, 24.316], [3.431, 6.4, 25.791], [1.685, 6.444, 23.833], [10.429, 8.844, 25.846], [3.43, 10.281, 24.321], [0.033, 9.298, 20.455], [6.93, 6.403, 25.79], [6.931, 8.845, 25.848], [8.681, 1.202, 23.838], [8.708, 1.585, 21.676], [1.682, 3.915, 24.029], [7.952, 8.47, 17.374], [3.432, 3.594, 25.846], [3.431, 5.033, 24.316], [8.68, 7.699, 25.417], [5.182, 2.449, 25.42], [3.433, 1.152, 25.79], [6.801, 3.951, 20.161], [1.676, 1.195, 23.841], [6.985, 7.892, 21.937], [9.764, 3.487, 15.756], [6.931, 10.287, 24.323], [10.44, 4.137, 20.386], [10.482, 0.069, 22.159], [3.559, 9.064, 18.289], [8.681, 2.449, 25.424], [3.335, 2.629, 21.959], [10.462, 9.244, 18.36], [6.935, 1.154, 25.798], [1.717, 5.318, 20.322], [8.69, 3.044, 20.118], [1.72, 6.731, 21.73], [9.873, 5.948, 14.733], [3.293, 3.865, 14.524], [1.699, 8.089, 20.207], [0.411, 4.107, 18.173], [5.269, 1.511, 18.351], [5.232, 0.242, 16.479], [6.808, 10.408, 18.556], [5.506, 7.059, 13.192], [2.291, 6.372, 12.083], [8.869, 10.498, 17.756], [1.757, 10.368, 15.302], [3.574, 7.807, 21.813], [0.446, 1.292, 17.375], [1.718, 0.069, 20.141], [6.46, 3.327, 18.167], [7.454, 4.756, 15.326], [3.092, 1.249, 18.004], [0.89, 6.566, 13.41], [7.398, 9.978, 13.405], [4.442, 2.655, 15.65], [0.361, 1.589, 15.231], [1.741, 5.405, 14.784], [8.617, 7.0, 18.304], [1.705, 2.825, 13.662], [4.345, 5.467, 15.091], [1.658, 2.774, 20.019], [8.856, 0.463, 15.576], [1.806, 10.023, 17.491], [2.716, 9.703, 13.631], [5.575, 8.805, 17.519], [9.014, 5.648, 19.96], [10.012, 6.309, 17.274], [1.055, 8.344, 13.618], [0.324, 4.788, 16.283], [5.992, 4.875, 16.698], [1.976, 2.758, 18.047]]}, "structure_after_r2SCAN": {"cell_angstrom": [10.5, 10.5, 31.0], "elements": "O O O O O O Si Si O Si Si O Si Si O O O Si O O O O O Si O Si O O O O O O Si O O Si Si Si O Si O O O O Si O O O Si O O Si Si Si O Si O O O Si O Si O O O Si O O O Si O O O Hf O Hf O O Hf O O O O O Hf Hf O O O O O O Hf O Hf O O O O Hf O O O O O O Hf Hf Hf Hf O O Hf O O O Hf Hf O O O Hf O O O Hf Hf Hf O Hf O O O Hf Hf O O Hf O O O O O Hf O Nb O O Tm O O O O Tm O O O O O O O Nb O O Tm O Nb O O O O Tm Nb Tm O O O Nb Tm Nb", "tags": "010010110101110000001111100001100101110110010101000011100010001111111111211221122212122212112112111122211112121122222122212122222121121112112111111111111111111111111111111111111111", "positions_angstrom": [[6.141, 8.973, 7.446], [0.242, 2.681, 11.521], [9.391, 1.949, 9.206], [10.166, 5.298, 6.4], [1.101, 7.647, 9.894], [6.963, 2.756, 8.559], [8.339, 3.196, 9.34], [4.98, 7.164, 14.525], [1.742, 6.793, 5.628], [4.624, 8.983, 10.668], [8.683, 5.002, 7.006], [8.571, 0.165, 11.17], [9.276, 2.926, 12.148], [5.344, 1.269, 14.928], [5.403, 3.307, 6.601], [3.148, 7.397, 7.805], [1.824, 9.548, 8.129], [3.17, 6.574, 6.4], [3.683, 3.306, 8.579], [4.172, 9.455, 9.196], [7.675, 8.137, 11.427], [9.168, 1.656, 13.18], [8.083, 6.376, 13.125], [3.061, 3.905, 9.982], [4.879, 7.4, 10.343], [0.199, 6.823, 6.15], [8.494, 9.266, 6.722], [4.538, 7.1, 5.672], [6.724, 8.22, 5.151], [2.704, 2.628, 10.896], [4.443, 3.604, 12.926], [7.877, 6.436, 6.785], [0.592, 8.653, 8.716], [1.784, 4.965, 9.846], [10.077, 9.801, 9.2], [9.024, 0.41, 9.641], [8.682, 5.293, 14.11], [7.409, 9.686, 11.775], [7.638, 0.006, 8.96], [6.979, 6.839, 12.108], [2.121, 3.441, 15.936], [3.407, 5.007, 6.652], [8.854, 4.558, 8.58], [10.598, 6.127, 11.77], [5.357, 8.448, 6.089], [9.211, 4.119, 13.17], [4.016, 9.436, 6.431], [4.374, 0.493, 13.88], [8.147, 7.855, 5.94], [7.968, 3.675, 6.321], [6.979, 1.038, 6.613], [7.304, 10.127, 7.434], [1.699, 2.229, 12.089], [5.272, 5.854, 10.061], [5.88, 7.427, 15.851], [4.506, 4.257, 7.567], [0.11, 7.644, 7.552], [5.345, 5.358, 8.481], [3.759, 8.237, 14.445], [3.329, 9.028, 7.88], [9.567, 7.525, 5.172], [6.842, 2.643, 6.949], [8.204, 3.249, 10.962], [9.044, 8.384, 19.772], [5.9, 9.876, 11.192], [8.156, 0.813, 14.133], [4.199, 4.823, 10.662], [6.812, 1.689, 14.361], [6.644, 5.753, 10.934], [1.362, 6.28, 10.724], [3.509, 9.219, 11.822], [1.748, 0.696, 12.612], [10.933, 3.866, 25.562], [2.158, 1.64, 21.434], [10.87, 8.079, 21.65], [10.931, 10.556, 24.036], [5.682, 9.438, 23.749], [7.509, 5.562, 21.705], [5.793, 6.959, 21.365], [5.681, 6.716, 23.55], [5.682, 4.186, 23.74], [7.43, 3.867, 25.559], [5.613, 5.565, 19.878], [9.181, 9.441, 23.744], [5.555, 1.756, 21.522], [7.431, 5.305, 24.03], [10.934, 6.672, 25.502], [10.929, 1.423, 25.513], [5.509, 3.024, 19.899], [2.18, 9.436, 23.745], [10.877, 5.549, 21.876], [5.906, 8.409, 19.693], [2.181, 7.964, 25.134], [3.863, 0.305, 21.896], [3.945, 9.47, 20.116], [9.182, 4.191, 23.748], [7.423, 0.378, 21.884], [3.978, 5.586, 21.903], [3.853, 4.144, 18.026], [7.413, 9.727, 20.253], [5.689, 1.465, 23.552], [9.181, 6.718, 23.547], [3.928, 9.112, 25.564], [7.36, 2.84, 21.488], [5.518, 0.45, 19.995], [9.297, 0.439, 19.914], [3.915, 4.382, 20.231], [2.181, 2.717, 25.138], [9.162, 6.953, 21.45], [5.681, 7.965, 25.136], [7.519, 6.297, 17.961], [10.967, 2.867, 21.581], [10.934, 5.303, 24.03], [3.932, 6.669, 25.506], [2.186, 6.713, 23.548], [10.93, 9.113, 25.561], [3.931, 10.55, 24.036], [0.504, 9.524, 20.222], [7.431, 6.673, 25.505], [7.432, 9.114, 25.562], [9.182, 1.471, 23.553], [9.195, 1.844, 21.404], [2.183, 4.184, 23.744], [8.384, 8.69, 17.108], [3.933, 3.864, 25.561], [3.932, 5.302, 24.031], [9.181, 7.968, 25.132], [5.683, 2.719, 25.135], [3.934, 1.422, 25.505], [7.279, 4.18, 19.894], [2.178, 1.464, 23.555], [7.457, 8.15, 21.697], [10.058, 3.603, 15.641], [7.432, 10.556, 24.037], [10.923, 4.386, 20.121], [10.971, 0.33, 21.885], [4.032, 9.27, 18.082], [9.182, 2.718, 25.139], [3.812, 2.886, 21.692], [10.874, 9.374, 18.146], [7.436, 1.424, 25.513], [2.211, 5.559, 20.026], [9.171, 3.294, 19.86], [2.205, 6.959, 21.448], [10.087, 6.043, 14.577], [3.592, 3.962, 14.346], [2.184, 8.334, 19.963], [0.849, 4.292, 17.97], [5.716, 1.724, 18.076], [5.611, 0.357, 16.238], [7.257, 10.637, 18.304], [5.691, 7.208, 13.056], [2.443, 6.498, 11.964], [9.316, 10.71, 17.568], [2.046, 10.502, 15.216], [4.067, 8.047, 21.557], [0.846, 1.466, 17.211], [2.18, 0.297, 19.851], [6.919, 3.55, 17.941], [7.672, 4.925, 15.265], [3.534, 1.44, 17.785], [1.111, 6.699, 13.349], [7.61, 9.97, 13.377], [4.686, 2.702, 15.447], [0.653, 1.734, 15.047], [2.01, 5.576, 14.669], [9.074, 7.256, 18.064], [1.916, 3.039, 13.504], [4.597, 5.582, 14.903], [2.159, 3.011, 19.76], [9.128, 0.622, 15.422], [2.229, 10.194, 17.368], [2.871, 9.8, 13.559], [6.034, 8.979, 17.322], [9.52, 5.908, 19.697], [10.453, 6.514, 17.052], [1.224, 8.497, 13.538], [0.634, 4.924, 16.107], [6.222, 5.156, 16.648], [2.425, 2.937, 17.795]]}, "notes_on_the_results": {"known_limit": "Where our DFT code holds a lanthanide's 4f shell in the core, it uses pslibrary's PAW files with an added f projector. That projector was set by agreement with VASP, so a repeat in VASP isn't wholly independent. "}, "run_times": ["melt and quench of 2 cells with the learned potential PET-MAD, 64 runs (180 atoms): 2,581 to 5,042 s each on 4 vCPUs (AMD EPYC, Intel Xeon).", "r²SCAN relaxation in our DFT code, 128 runs (180 atoms): 157 to 736 s each on 16 vCPUs (AMD EPYC, Intel Xeon).", "HSE06 single point in our DFT code, 4 runs (180 atoms): 952 to 1,019 s each on 16 vCPUs (AMD EPYC)."]}